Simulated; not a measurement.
{"step": "Rh(acac)(CO)2* + O* → Rh(acac)(CO)* + CO2*", "abbreviations": {"acac": "acetylacetonate, C5H7O2"}, "face": "Rh(100)", "about": "Part of a network of reactions for the thermal atomic layer deposition of Rh on itself. The slab was cut from the crystal at rev-vdW-DF2's lattice (a = 3.811 Å), and is 7.6 Å thick, with its lowest 60% of atoms held. In rev-vdW-DF2 its surface energy is 14% above that of the lowest face that was tried, (111). In rev-vdW-DF2's tests of this slab with Cl, CO and an adatom, a finer k-mesh than the energies' moved an energy of adsorption by up to 0.01 eV (0.6%), a wider cell (where the site was the same) by 0.007 eV (0.4%), and more held layers by 0.02 eV (1.1%), where the percentages are of those energies' mean size.", "method": "Plane-wave PAW DFT in our DFT code. rev-vdW-DF2 made the structures and vibrations, from starts that learned potentials proposed, and r²SCAN+rVV10, optB88-vdW and RPBE are single points on those structures. optB88-vdW is close kin to rev-vdW-DF2, so their agreement shows little, and RPBE has no dispersion, so it binds large fragments too weakly. A star marks what is adsorbed. Each fragment is alone in its cell on a clean face, where a film that grows is crowded and rough. Energies are electronic, with no zero-point energy unless they say so. The slab is Rh125, with its lowest 75 atoms held, in a cell of 1.82 nm² by 25 Å, with a dipole correction. Its k-mesh is 2×2 shifted for structures and 3×3 shifted for energies, which are extrapolated from a Gaussian smearing of 0.2 eV. Each energy had a search for lower electronic states. rev-vdW-DF2's also tested for a magnet, and the other methods have spin only where it found one. Wavenumbers are with the slab held still, so by the reduced mass the stretch of a bond to one of its atoms is too low, by up to about half where that atom is much the lighter. Reactants and products are each at their lowest found, and apart, from runs that aren't among those timed here. For a metal complex that any cycle doses, a whole silane, H2, O2, O3 and N2O, that is only among the forms in which it lands from the gas. Atoms count as bonded within 1.22 times the sum of their covalent radii plus 0.1 Å, and hollows of different stacking aren't told apart.", "search": "The learned potential PET-MAD began 18 scans and 40 guesses with the bonds half made, and refined the lowest, which it also tried at 24 other places. Another learned potential climbed from 32 copies of the lowest tops. DFT tried 2 of the lowest paths, and a lower one may exist. Moves between sites and conformers are taken to be faster than the step. One calculator jumped between all these structures, which is the likely cause of any warning on its trajectory's energy.", "known_errors": ["Against 15 barriers of small molecules on Ru, Rh, Ir and NiAl, derived from measurements (three are those of functionals that match molecular beams, one of them RPBE), the mean absolute error was 0.41 eV (46% of the mean size) in rev-vdW-DF2, 0.50 (55%) in r²SCAN+rVV10, 0.35 (39%) in optB88-vdW and 0.16 (18%) in RPBE. On average rev-vdW-DF2 put the 7 from the gas 0.56 eV (77%) too low, the 5 splittings on the surface 0.29 eV (31%) too low and the 3 recombinations 0.28 eV (22%) too high. In rev-vdW-DF2, 29 differences between them of over 0.2 eV (0.87 on average) were 58% off, and 86% had the right sign. So rev-vdW-DF2 missed our pass mark (0.2 eV and 25%, with differences under 50% off and 85% right in sign). RPBE met it. Trends between faces are barely tested. No measured case had a halogen, a precursor or a large ligand, or was on Mo or a silicide.", "In all 26 whole reactions that were checked against tabulated enthalpies (of metal halides, carbonyls and RuO₄), all four methods put the way from the gaseous precursor to the film too far uphill, by a mean 1.6 to 1.9 eV a molecule (47% to 57% of the mean size). Their spread doesn't show this error, and how it's shared among the steps is unknown.", "A random 162 steps were searched again on PET-MAD alone, about three times as hard and from another seed. In rev-vdW-DF2 its top was over 0.1 eV lower (about 14% of a typical barrier) in 24, and that much higher in 11. Only 10 of the lower ones were converged saddles that lead to the products, and those were at most 0.5 eV lower.", "As a test of the program alone, VASP made r²SCAN+rVV10 single points on the same structures for 1099 steps of smaller fragments without spin. Its barriers differed from our DFT code's by a mean 0.004 eV (0.6% of their mean size), and by at most 0.03."], "outcome": "The top is a saddle that was converged on DFT's forces, with a negative curvature along its mode. DFT relaxations from its two sides gave the structures before and after it. Those could stop at 0.05 eV/Å, so either may be a shelf and no true minimum.", "top_above_the_reactants_eV": {"rev-vdW-DF2": 1.71, "r²SCAN+rVV10": 1.92, "optB88-vdW": 1.6, "RPBE": 1.4, "range": "0.52 eV, 31% of their mean size (0.32 eV without RPBE)"}, "reaction_energy_eV": {"rev-vdW-DF2": 0.59, "r²SCAN+rVV10": 0.61, "optB88-vdW": 0.63, "RPBE": 0.55, "range": "0.08 eV, 13% of their mean size (0.04 eV without RPBE)", "signs": "agree"}, "rates": {"about": "By transition-state theory, at kT/h over the highest in free energy of the top and the two sides, with no tunnelling, diffusion or count of equivalent paths. Where two fragments meet, a constant is per site, and is to be multiplied by both coverages. The adsorbate's atoms vibrate harmonically on a rigid slab, with imaginary modes and those under 50 cm⁻¹ raised to that, which understates the entropy of what is loosely bound.", "°C": [200, 300, 400], "forward": {"rev-vdW-DF2_zero_point_change_to_the_top_eV": 0.01, "rev-vdW-DF2_prefactor_over_the_top_at_300_°C_per_s": "4.6e+13", "log10_rate_constant_per_s": {"rev-vdW-DF2": [-4.7, -1.5, 0.8], "r²SCAN+rVV10": [-7.0, -3.3, -0.8], "optB88-vdW": [-3.5, -0.5, 1.7], "RPBE": [-1.4, 1.3, 3.1], "range": [5.6, 4.6, 3.9], "range_without_RPBE": [3.5, 2.8, 2.5]}}, "backward": {"rev-vdW-DF2_zero_point_change_to_the_top_eV": -0.02, "rev-vdW-DF2_prefactor_over_the_top_at_300_°C_per_s": "1.8e+14", "log10_rate_constant_per_s": {"rev-vdW-DF2": [2.5, 4.6, 6.1], "r²SCAN+rVV10": [0.4, 2.9, 4.6], "optB88-vdW": [4.1, 5.9, 7.2], "RPBE": [5.3, 7.0, 8.1], "range": [4.9, 4.1, 3.5], "range_without_RPBE": [3.7, 3.0, 2.6]}}}, "in_rev-vdW-DF2": {"apart": {"Rh(acac)(CO)2*": "Rh to 4 Rh; C to 1 Rh (×4); O to 1 Rh (×2); C to 2 Rh", "O*": "O to 4 Rh", "Rh(acac)(CO)*": "Rh to 4 Rh; C to 1 Rh (×3); O to 1 Rh (×2); C to 2 Rh", "CO2*": "O to 2 Rh; C to 2 Rh; O to 1 Rh"}, "along_the_path": {"before": {"eV_against_the_top_on_the_structures_mesh": -1.1, "parting_Rh1–C18_Å": 2.08, "forming_C18–O20_Å": 4.08, "bonded": "Rh to 4 Rh; C to 1 Rh (×3); O to 3 Rh"}, "top": {"eV_against_the_top_on_the_structures_mesh": 0.0, "parting_Rh1–C18_Å": 2.23, "forming_C18–O20_Å": 1.75, "bonded": "Rh to 4 Rh; C to 1 Rh (×3); O to 2 Rh"}, "after": {"eV_against_the_top_on_the_structures_mesh": -0.37, "parting_Rh1–C18_Å": 3.22, "forming_C18–O20_Å": 1.39, "bonded": "Rh to 4 Rh; C to 1 Rh (×2); C to 2 Rh; O to 2 Rh"}}, "at_the_top": {"bonds_to_the_slab_Å": {"Rh1–Rh(s)": [2.6, 2.71, 2.75, 2.88], "C8–Rh(s)": [2.26], "C16–Rh(s)": [1.93], "C18–Rh(s)": [2.02], "O20–Rh(s)": [1.97, 2.02]}, "own_bonds_Å": {"C2–C6": 1.51, "Rh1–O7": 2.13, "C6–O7": 1.26, "C6–C8": 1.46, "C8–C10": 1.46, "C10–C11": 1.5, "Rh1–O15": 2.15, "C10–O15": 1.26, "Rh1–C16": 2.05, "C16–O17": 1.18, "Rh1–C18": 2.23, "C18–O19": 1.19, "C18–O20": 1.75}, "bader_charge_e": -0.89, "bader_charges_e": {"Rh1": 0.57, "C2": 0.0, "C6": 0.81, "O7": -1.07, "C8": -0.14, "C10": 0.81, "C11": -0.0, "O15": -1.07, "C16": 0.83, "O17": -1.07, "C18": 0.97, "O19": -1.08, "O20": -0.74}, "work_function_eV": {"clean": 5.37, "with_it": 5.14}, "d_band_centre_of_the_bonded_atoms_when_clean_eV": -1.69, "largest_move_of_a_slab_atom_Å": 0.17, "wavenumbers_cm-1": "421i 46 58 72 84 87 98 124 132 137 140 142 151 164 207 213 222 228 246 276 298 358 366 385 401 412 423 449 501 552 583 605 651 798 892 910 970 974 986 999 1141 1196 1326 1333 1344 1391 1397 1407 1418 1461 1504 1716 1821 2912 2929 2972 2992 2998 3027 3039", "structure_Å": "Rh1 0.00 0.00 1.97; C2 -1.10 4.07 3.29; H3 -0.96 4.10 4.38; H4 -2.17 3.91 3.09; H5 -0.78 5.04 2.87; C6 -0.28 2.93 2.74; O7 -0.81 1.78 2.81; C8 1.10 3.18 2.35; H9 1.45 4.18 2.63; C10 2.05 2.12 2.72; C11 3.41 2.54 3.18; H12 4.14 1.73 3.01; H13 3.37 2.72 4.27; H14 3.75 3.46 2.69; O15 1.77 0.90 2.81; C16 0.92 -1.83 2.05; O17 1.09 -2.46 3.03; C18 -2.10 -0.76 1.92; O19 -2.47 -1.15 2.98; O20 -2.88 0.73 1.43; Rh(s) -1.56 -1.60 0.16; Rh(s) -1.50 1.14 0.02; Rh(s) 1.20 -1.66 0.15; Rh(s) 1.20 1.08 -0.07; Rh(s) 1.17 3.72 0.16; Rh(s) -4.28 1.05 0.08"}}, "notes": ["Whatever has over nine atoms other than H is in a wider cell than the rest. Each energy is taken against its own cell's clean slab."], "run_times": ["a search for a fragment's poses with the learned potential PET-MAD (144 atoms): 5,538 s on 16 vCPUs (Intel Xeon).", "a search for a step's saddles with the learned potential PET-MAD (145 atoms): 3,946 s on 16 vCPUs (AMD EPYC).", "rev-vdW-DF2 search for a saddle and its ends in our DFT code, with the learned potential PET-MAD choosing the steps (145 atoms): 4,363 s on 16 vCPUs (Intel Xeon).", "rev-vdW-DF2 relaxation of a slab in our DFT code (125 atoms): 209 s on 16 vCPUs (Intel Xeon).", "a run of our DFT code that needed more memory, 2 runs (125 to 145 atoms): 353 to 912 s each on 16 vCPUs (AMD EPYC, Intel Xeon).", "rev-vdW-DF2 single point on a slab in our DFT code, with a search for lower electronic states, 2 runs (125 to 145 atoms): 455 to 1,073 s each on 32 vCPUs (AMD EPYC, Intel Xeon).", "r²SCAN+rVV10 single point on a slab in our DFT code, with a search for lower electronic states, 2 runs (125 to 145 atoms): 561 to 653 s each on 16 vCPUs (AMD EPYC, Intel Xeon).", "optB88-vdW single point on a slab in our DFT code, with a search for lower electronic states, 2 runs (125 to 145 atoms): 151 to 289 s each on 16 vCPUs (AMD EPYC).", "RPBE single point on a slab in our DFT code, with a search for lower electronic states, 2 runs (125 to 145 atoms): 131 to 285 s each on 16 vCPUs (AMD EPYC, Intel Xeon).", "rev-vdW-DF2 single point on a slab in our DFT code, with a search for lower electronic states (125 atoms): 210 s on 16 vCPUs (Intel Xeon).", "searches for saddles and their ends with a learned potential, and not DFT (145 atoms): 32 s on one shared H100.", "rev-vdW-DF2 force constants of an adsorbate by finite differences in our DFT code, 4 runs (145 atoms): 1,671 to 5,277 s each on 16 vCPUs (AMD EPYC, Intel Xeon)."]}